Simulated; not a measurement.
{"formula": "K2Na2Sn3S8", "space_group": "C2/c", "property": "relaxed structure and formation energy", "method": {"name": "r²SCAN+rVV10", "program": "dft"}, "notes": ["A learned potential took the relaxation's first steps, and DFT finished it. No distortion of lower symmetry was looked for, except any that an order of spins or orbitals brings, so the crystal may be unstable against one.", "The values with spin–orbit coupling rest on a further run, with no atom moved. All the others leave it out.", "The hull is built from a list of measured and predicted phases of these elements, in the same method. Most of those were relaxed by a learned potential and then loosely by DFT, which in a few left the potential's cell as it was.", "A label such as Sn1 counts that element's sites, in the structure's order.", "The formation energy is relative to bcc K, bcc Na, grey Sn and orthorhombic S₈.", "Our list of phases has no other structure of this formula, so none was compared.", "The gap in r²SCAN+rVV10 is typically 20 to 30% too narrow, by our tests."], "values": {"formation_energy_eV_per_atom": -0.971, "energy_above_hull_meV_per_atom": 10, "cohesive_energy_eV_per_atom": 3.58, "band_gap_eV": 2.14, "gap_is_direct": false, "least_direct_gap_eV": 2.17, "density_g_per_cm3": 3.2, "volume_Å3_per_atom": 25.49, "magnetic_order": "none", "formation_energy_with_spin_orbit_eV_per_atom": -0.968, "band_gap_with_spin_orbit_eV": 2.14, "least_direct_gap_with_spin_orbit_eV": 2.17, "dimensions_of_bonding": 3, "is_polar": false, "nearest_neighbours_Å": {"Sn–S": 2.35, "Na–S": 2.76, "K–S": 3.14}, "neighbours": {"K": "8 S at 3.14 to 3.70 Å [1 more S at 4.07 Å]", "Na": "5 S at 2.76 to 2.97 Å", "Sn1": "4 S (2 at 2.35 and 2 at 2.49 Å) [SnS₄ tetrahedron, angles 95 to 118°]", "Sn2": "5 S at 2.43 to 2.59 Å [SnS₅ trigonal bipyramid]", "S1": "2 Sn at 2.44 and 2.57 Å, 1 Na at 2.81 Å and 2 K at 3.29 and 3.70 Å", "S2 and S4": "2 Sn at 2.43 to 2.59 Å (93 to 108° apart), 1 Na at 2.86 to 2.97 Å and 2 K at 3.14 to 3.58 Å", "S3": "1 Sn at 2.35 Å, 2 Na at 2.76 and 2.78 Å and 2 K at 3.14 and 3.23 Å"}, "shortest_distances_of_other_pairs_Å": {"Sn–Sn": 3.63, "K–Sn": 3.89, "K–Na": 3.93, "Na–Sn": 3.93}, "lowest_mixture_of_other_formulas": [{"formula": "K2Sn2S5", "space_group": "C2/c", "share_of_atoms": 0.6, "formation_energy_eV_per_atom": -0.933, "structure_is_from": "the Materials Project"}, {"formula": "Na2SnS3", "space_group": "C2/c", "share_of_atoms": 0.4, "formation_energy_eV_per_atom": -1.053, "structure_is_by_analogy": true}], "energy_above_that_mixture_meV_per_atom": 10}, "measured": ["Measured on K2Na2Sn3S8 (monoclinic): band gap 2.38 eV.", "Measured on K2Na2Sn3S8 (monoclinic): density 3.188 g/cm³ (calculated from X-ray cell)."], "structure": {"cell": {"a": 11.219, "b": 7.486, "c": 18.382, "beta": 97.78}, "sites": [["K", "8f", 0.2492, 0.1593, 0.1172], ["Na", "8f", 0.1399, 0.3627, 0.6662], ["Sn", "4e", 0, 0.0971, 0.25], ["Sn", "8f", 0.1011, 0.1656, 0.4662], ["S", "8f", 0.0114, 0.1422, 0.9297], ["S", "8f", 0.0235, 0.3228, 0.3506], ["S", "8f", 0.1805, 0.0639, 0.7559], ["S", "8f", 0.1963, 0.4561, 0.5242]], "relaxed_in": "r²SCAN+rVV10", "before_relaxation": {"source": "a calculated one from the Open Quantum Materials Database", "space_group": "C2/c", "cell": {"a": 11.376, "b": 7.626, "c": 18.554, "beta": 98.1}, "sites": [["K", "8f", 0.25, 0.1605, 0.118], ["Na", "8f", 0.1418, 0.3626, 0.6655], ["Sn", "4e", 0, 0.0925, 0.25], ["Sn", "8f", 0.1011, 0.1638, 0.4661], ["S", "8f", 0.0129, 0.1443, 0.9313], ["S", "8f", 0.0226, 0.3173, 0.3503], ["S", "8f", 0.18, 0.0646, 0.7551], ["S", "8f", 0.1968, 0.4535, 0.5235]]}}, "notes_on_the_results": {"notes": ["Through its 5 S, Na shares an edge with 1 Sn, and corners with 2 Na (Na–S–Na 143°) and 6 Sn. Through its 4 S, Sn1 shares corners with 6 Na and 2 Sn (Sn–S–Sn 108°). Through its 5 S, Sn2 shares edges with 1 Na and 2 Sn, and corners with 3 Na and 1 Sn (Sn–S–Sn 108°). That count leaves out K.", "No moments survive from a start with parallel spins.", "The band gap is indirect, from a point near k = (0.61, 0.28, −0.42) to Γ. The least direct gap lies at Γ. Here k is in the reciprocal axes of the conventional cell."], "on_the_method": {"known_error": "On compounds with a large volume per atom in our tests, it missed measured formation enthalpies by 0.06 eV per atom and volumes by 1.7% on average. Its competing phases and elements may have used any of our builds. Put on one zero, their energies agreed within 0.13 meV per atom in nine of ten, but about one magnetic run in fifty ended in another state."}}, "run_times": {"relaxation_and_ground_state": ["The learned potential PET-MAD, first guess at the structure, which DFT may not use (30 atoms): 16 s on 4 vCPUs (Intel Xeon).", "r²SCAN+rVV10 single point, 2 runs (30 atoms): 15 s (15 k-points, spin-polarised) and 22 s (50 k-points) on 16 vCPUs (Intel Xeon).", "r²SCAN+rVV10 single point (30 atoms, 9 k-points): 19 s on 4 vCPUs (Intel Xeon).", "r²SCAN+rVV10 relaxation (30 atoms, 15 k-points, 8 steps): 22 s on 16 vCPUs (Intel Xeon).", "r²SCAN+rVV10 single point with band energies, 2 runs (30 atoms, 15 k-points): 25 s (bands at 33 k-points) and 41 s (bands at 34 k-points) on 16 vCPUs (Intel Xeon).", "r²SCAN+rVV10+SOC single point with band energies (30 atoms, 9 k-points, bands at 11 k-points): 39 s on 16 vCPUs (Intel Xeon).", "Together these used 46 vCPU-minutes."]}}